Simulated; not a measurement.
{"formula": "FePt3", "space_group": "Pm-3m", "property": "a calculation that gave no result", "of": "relaxed structure and ground state", "method": {"name": "vdW-DF3-opt2", "program": "VASP 6.6.1", "in_general": "The crystal is relaxed with density functional theory in VASP, a plane-wave PAW code, using vdW-DF3-opt2, a nonlocal van der Waals functional, with spin. DFT starts from a learned potential's guess (PET-MAD or PET-OMat) where that lies near the starting structure, and from the starting structure too where the guess goes far. A few collinear magnetic orders are tried wherever a moment survives, and the relaxation keeps the starting symmetry unless such an order lowers it. All this is at 0 K, for perfectly ordered crystals, without zero-point energy, spin–orbit coupling or a Hubbard U. VASP gives the energies, forces and stresses, and our own optimiser moves the atoms and the cell, with the stress corrected for the finite cutoff."}, "notes": ["Its times may leave out other runs that it had begun."], "structure": {"relaxed_in": null, "starting_structure": "a measured one from the Crystallography Open Database", "before_relaxation": {"space_group": "Pm-3m", "cell": {"a": 3.864}, "sites": [["Fe", "1a", 0, 0, 0], ["Pt", "3c", 0, 0.5, 0.5]]}}, "notes_on_the_results": {"notes": ["The electrons settled in another state when the bands were calculated."]}, "run_times": {"this_calculation": ["VASP, vdW-DF3-opt2 single point, 10 runs: from 17 s (4 atoms, 500 k-points, light settings) to 14 min (8 atoms, 6×6×6 k-mesh, spin-polarised, light settings) on 16 vCPUs, summing to 40 min.", "The learned potential PET-OMat, finite-difference Hessian to precondition DFT's relaxation, 4 runs: from 10 s to 11 s (both of those: 4 atoms) on 4 vCPUs (AMD EPYC), summing to 41 s.", "VASP, vdW-DF3-opt2 relaxation, 4 runs (spin-polarised): from 2.6 min (4 atoms, 500 k-points, 3 steps) to 20 min (8 atoms, 192 k-points, 4 steps) on 16 vCPUs, summing to 48 min.", "VASP, vdW-DF3-opt2 single point with band energies, 3 runs (8 atoms, 384 k-points, bands at 121 k-points, spin-polarised): 5.7 to 6.0 min each on 16 vCPUs (AMD EPYC), summing to 18 min.", "Together these used 28 vCPU-hours."]}}